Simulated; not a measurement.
{"material": "amorphous SiO₂/largely crystalline HfO₂ with an oxide layer of 75% Po and 25% Ta", "family": "dipole layers between amorphous silica and largely crystalline hafnia", "design": {"dopant": "Po", "codopant": "Ta", "share": 25}, "added_cations_1e14_per_cm2": {"Po": 5.44, "Ta": 1.81}, "method": "Learned potentials made this structure. NEP89 quenched the two films, and PET-MAD relaxed them, and then, with every mass set to 25 u, melted the middle of the stack at 5000 K, held it at 3200 K for 4.5 ps, cooled it to 1400 K in 9 ps and then to 100 K, and relaxed it. r²SCAN at 500 eV (PAW, Γ point, dipole correction) then relaxed it for up to 12 steps, towards 0.12 eV/Å. Atoms tagged 0 stayed where the potentials put them, and those tagged 2 moved as one body. The undoped stacks' and crystalline oxides' values were calculated beforehand in the DFT code, with the same PAW files. A threshold shift is the vacuum step of a blank, which is the same stack with a layer of HfO₂, less this stack's.", "check_against_measurements": "This method missed its check: for six elements, differences between mean shifts were 0.32 V off, where 0.25 was allowed and predicting no change gives 0.44. That supports a large change's direction, and not its size. The other quantities are unchecked. No measured shift was compared for Po.", "limits": "There is no silicon channel, gate metal or fixed charge, and the layer was put at the interface by hand. The potentials have no explicit long-range electrostatics. PET-MAD's energies favour large dipoles more than r²SCAN's do, so it probably exaggerates differences between layers. The slab's free faces can set its gap. The melt's height is fixed by an assumed volume for each oxide, which the added thickness mostly repeats.", "note": "This is one small glass. Its step scatters from glass to glass by 0.6 to 1.2 V, depending on the layer, so only the mean of many is a prediction. A state's shares are as the DFT code divides it among the atoms, and another division would give other shares.", "zero_of_the_shifts": "The blank only adds HfO₂ to HfO₂, which should shift nothing, yet its vacuum step lies 0.26 ± 0.05 V from that of the stack with no layer, for an unknown cause. So the zero of these shifts is unsure by about that much, and those from the blank were mostly more negative than the measured ones.", "threshold_shift_of_all_cells_V": {"mean": -0.857, "standard_error": 0.063, "cells": 126, "mean_from_the_stack_with_no_layer": -0.587}, "r2SCAN": {"vacuum_step_hafnia_less_silica_eV": -1.004, "slab_gap_eV": 3.511, "highest_filled_state_shares": {"O": 0.91, "Si": 0.0, "Hf": 0.04, "Po": 0.04, "Ta": 0.0}, "lowest_empty_state_shares": {"O": 0.48, "Si": 0.02, "Hf": 0.06, "Po": 0.43, "Ta": 0.01}, "threshold_shift_V": 0.038, "largest_force_left_eV_per_angstrom": 0.069, "dopants": {"Po": {"effective_coordination_number": 4.15, "oxygen_bond_angstrom": 2.109, "share_of_its_oxygens_on_Si": 0.23, "share_of_its_oxygens_on_Hf": 0.55}, "Ta": {"effective_coordination_number": 5.07, "oxygen_bond_angstrom": 1.956, "share_of_its_oxygens_on_Si": 0.08, "share_of_its_oxygens_on_Hf": 0.75}}, "Si_O_Si_bridges": 43, "oxygens_on_one_Si": 10, "O_O_bonds": 0}, "HSE06_on_that_structure": {"vacuum_step_hafnia_less_silica_eV": -1.088, "slab_gap_eV": 4.394}, "structure_from_the_learned_potentials": {"cell_angstrom": [10.5, 10.5, 30.0], "elements": "O Si Si Si O O O Si O O O O O O O Si O O Si Si O O Si O O Si O O Si O Si O Si O Si O O O Si O O O O O Si Si O O O Si O O O O Si O O Si O O O O O Si O Si O Si Si Si O O O O Hf O O O Hf Hf O Hf O Hf Hf O O Hf O O O O Hf O O O O Hf Hf O O O Hf O O Hf O O O O Hf O Hf Hf O O Hf Hf Hf O O O O O O O O O Hf O O Hf Hf Hf Hf O O O O Hf O O O O O O O O O O Po O Ta O Po O Po Ta O Po O O O O Po O Po O O", "tags": "0001010110010101001110110111000101111000000100001001010101111010110001011212121111122222121211121222222211212221121212112122121111212212112221111111111111111111111111111", "positions_angstrom": [[7.743, 0.365, 5.771], [9.655, 6.299, 8.39], [7.18, 1.645, 6.646], [9.315, 7.184, 11.509], [1.966, 5.513, 5.973], [2.407, 3.371, 9.829], [10.245, 7.582, 7.605], [2.833, 9.656, 10.441], [2.808, 0.766, 10.648], [6.762, 8.245, 5.577], [7.498, 1.3, 8.224], [0.845, 2.221, 11.474], [8.402, 5.485, 7.74], [0.633, 9.044, 18.407], [0.429, 5.288, 8.312], [8.989, 9.46, 13.471], [3.124, 0.401, 6.998], [3.268, 7.054, 7.736], [1.191, 8.213, 12.836], [4.053, 4.06, 12.737], [6.146, 7.604, 11.585], [9.973, 4.476, 6.02], [5.623, 6.112, 11.155], [4.162, 6.335, 15.592], [5.882, 6.712, 7.564], [2.535, 3.763, 15.076], [8.778, 8.637, 12.039], [6.964, 9.798, 10.278], [1.796, 0.036, 7.868], [5.55, 1.588, 6.447], [4.544, 6.226, 8.322], [0.354, 7.068, 12.064], [3.195, 3.532, 8.414], [9.308, 6.809, 9.906], [1.137, 3.33, 12.669], [0.135, 9.139, 13.705], [10.164, 0.881, 16.157], [1.057, 1.199, 8.762], [6.973, 10.341, 8.773], [4.412, 6.795, 5.438], [4.245, 4.676, 7.94], [9.366, 8.758, 5.586], [4.045, 2.17, 8.523], [2.487, 4.171, 12.288], [7.913, 9.271, 6.166], [8.308, 4.665, 6.342], [7.144, 5.593, 5.539], [2.264, 9.379, 8.913], [4.803, 2.739, 12.191], [2.872, 6.86, 6.158], [5.365, 10.351, 8.415], [4.612, 6.376, 9.905], [7.734, 9.245, 7.815], [4.766, 5.466, 12.369], [6.051, 6.814, 5.952], [10.282, 4.16, 12.841], [7.751, 3.126, 6.316], [5.808, 9.163, 11.26], [1.822, 5.244, 15.077], [4.334, 9.12, 10.59], [3.45, 3.896, 20.352], [1.903, 3.441, 7.402], [8.442, 6.05, 12.258], [0.908, 4.65, 6.879], [2.327, 7.591, 13.865], [2.594, 6.682, 15.228], [0.64, 10.018, 6.897], [0.274, 8.526, 6.405], [4.538, 0.976, 7.565], [1.753, 1.898, 10.146], [1.712, 7.989, 5.768], [4.782, 9.112, 15.462], [3.988, 3.952, 14.371], [2.16, 5.702, 22.741], [10.101, 2.21, 20.331], [10.133, 2.207, 22.535], [2.828, 3.31, 16.603], [2.161, 9.203, 22.744], [4.606, 1.999, 20.437], [7.284, 3.586, 19.106], [8.129, 1.972, 20.245], [10.363, 5.648, 20.379], [2.525, 0.18, 16.721], [3.626, 9.201, 24.142], [6.291, 0.458, 23.04], [7.406, 2.21, 22.742], [4.878, 5.708, 22.557], [6.291, 7.456, 23.04], [0.673, 7.491, 20.918], [4.921, 0.455, 24.514], [6.446, 0.592, 16.721], [7.736, 3.958, 24.558], [10.224, 9.258, 20.323], [6.057, 3.81, 20.78], [0.835, 3.901, 20.876], [7.403, 9.208, 22.745], [4.407, 1.407, 15.131], [3.626, 2.201, 24.142], [8.883, 2.207, 24.122], [10.175, 7.457, 24.489], [7.735, 0.459, 24.557], [10.132, 5.706, 22.534], [3.625, 5.702, 24.139], [4.878, 9.207, 22.558], [8.246, 9.261, 20.215], [4.822, 2.007, 17.062], [2.478, 7.451, 24.558], [0.653, 0.481, 20.95], [2.478, 3.952, 24.557], [4.922, 7.453, 24.515], [1.046, 0.452, 23.022], [9.574, 6.628, 16.271], [0.358, 7.165, 17.602], [1.046, 3.952, 23.02], [3.549, 2.105, 18.625], [2.478, 0.451, 24.562], [6.718, 9.157, 16.129], [8.883, 5.706, 24.122], [2.365, 3.825, 18.613], [3.565, 0.214, 20.468], [10.176, 3.953, 24.49], [5.823, 9.392, 18.968], [10.174, 0.456, 24.49], [4.922, 3.955, 24.516], [3.97, 5.336, 18.143], [4.879, 2.208, 22.559], [0.878, 2.38, 18.628], [9.666, 0.486, 19.016], [0.772, 0.531, 17.718], [3.654, 7.745, 20.19], [2.161, 2.2, 22.744], [7.357, 7.735, 19.027], [1.046, 7.453, 23.02], [8.882, 9.206, 24.122], [7.494, 0.381, 19.028], [7.405, 5.707, 22.743], [9.484, 3.814, 15.844], [9.283, 7.01, 19.153], [7.736, 7.456, 24.556], [6.291, 3.957, 23.04], [10.131, 9.206, 22.535], [7.672, 3.719, 13.361], [6.956, 5.495, 15.543], [8.011, 9.204, 17.686], [9.003, 4.279, 19.836], [5.811, 3.711, 17.066], [6.23, 7.548, 20.829], [5.74, 10.151, 12.554], [1.593, 2.745, 14.182], [1.964, 9.048, 11.682], [6.457, 1.636, 12.943], [6.691, 5.018, 10.64], [5.523, 5.69, 16.764], [6.066, 0.433, 20.961], [8.532, 1.997, 15.775], [1.06, 5.538, 18.656], [4.691, 5.727, 20.186], [4.719, 9.254, 20.51], [7.339, 2.093, 11.229], [8.865, 5.405, 14.699], [8.02, 8.837, 14.658], [1.932, 7.491, 16.438], [5.951, 1.88, 18.897], [8.627, 0.535, 13.459], [3.288, 10.274, 14.89], [6.605, 5.61, 18.738], [8.365, 4.029, 11.452], [6.192, 7.452, 17.2], [8.238, 2.278, 17.758]]}, "structure_after_r2SCAN": {"cell_angstrom": [10.5, 10.5, 30.0], "elements": "O Si Si Si O O O Si O O O O O O O Si O O Si Si O O Si O O Si O O Si O Si O Si O Si O O O Si O O O O O Si Si O O O Si O O O O Si O O Si O O O O O Si O Si O Si Si Si O O O O Hf O O O Hf Hf O Hf O Hf Hf O O Hf O O O O Hf O O O O Hf Hf O O O Hf O O Hf O O O O Hf O Hf Hf O O Hf Hf Hf O O O O O O O O O Hf O O Hf Hf Hf Hf O O O O Hf O O O O O O O O O O Po O Ta O Po O Po Ta O Po O O O O Po O Po O O", "tags": "0001010110010101001110110111000101111000000100001001010101111010110001011212121111122222121211121222222211212221121212112122121111212212112221111111111111111111111111111", "positions_angstrom": [[7.743, 0.365, 5.771], [9.655, 6.299, 8.39], [7.18, 1.645, 6.646], [9.369, 7.131, 11.482], [1.966, 5.513, 5.973], [2.408, 3.358, 9.823], [10.245, 7.582, 7.605], [2.858, 9.642, 10.423], [2.831, 0.754, 10.636], [6.762, 8.245, 5.577], [7.498, 1.3, 8.224], [0.831, 2.176, 11.423], [8.402, 5.485, 7.74], [0.812, 8.847, 18.231], [0.429, 5.288, 8.312], [9.098, 9.374, 13.403], [3.124, 0.401, 6.998], [3.268, 7.054, 7.736], [1.268, 8.098, 12.771], [4.072, 4.004, 12.644], [6.164, 7.587, 11.586], [9.973, 4.476, 6.02], [5.636, 6.103, 11.14], [4.292, 6.151, 15.43], [5.882, 6.712, 7.564], [2.582, 3.632, 14.986], [8.89, 8.613, 11.939], [6.978, 9.784, 10.272], [1.796, 0.036, 7.868], [5.55, 1.588, 6.447], [4.544, 6.226, 8.322], [0.42, 6.97, 11.987], [3.195, 3.532, 8.414], [9.295, 6.765, 9.894], [1.15, 3.279, 12.607], [0.227, 9.003, 13.669], [10.366, 0.7, 15.973], [1.057, 1.199, 8.762], [6.973, 10.341, 8.773], [4.412, 6.795, 5.438], [4.245, 4.676, 7.94], [9.366, 8.758, 5.586], [4.045, 2.17, 8.523], [2.498, 4.127, 12.228], [7.913, 9.271, 6.166], [8.308, 4.665, 6.342], [7.144, 5.593, 5.539], [2.264, 9.379, 8.913], [4.847, 2.722, 12.026], [2.872, 6.86, 6.158], [5.365, 10.351, 8.415], [4.617, 6.377, 9.902], [7.734, 9.245, 7.815], [4.781, 5.425, 12.337], [6.051, 6.814, 5.952], [10.294, 4.105, 12.761], [7.751, 3.126, 6.316], [5.817, 9.144, 11.241], [1.911, 5.135, 14.998], [4.354, 9.094, 10.554], [3.612, 3.688, 20.224], [1.903, 3.441, 7.402], [8.495, 6.012, 12.247], [0.908, 4.65, 6.879], [2.431, 7.445, 13.736], [2.74, 6.552, 15.102], [0.64, 10.018, 6.897], [0.274, 8.526, 6.405], [4.538, 0.976, 7.565], [1.769, 1.877, 10.123], [1.712, 7.989, 5.768], [4.845, 8.909, 15.231], [4.031, 3.795, 14.258], [2.305, 5.446, 22.507], [10.23, 1.966, 20.116], [10.278, 1.951, 22.3], [2.886, 3.116, 16.474], [2.306, 8.947, 22.51], [4.755, 1.755, 20.224], [7.428, 3.343, 18.87], [8.257, 1.749, 20.037], [10.49, 5.41, 20.152], [2.753, 0.05, 16.566], [3.771, 8.946, 23.907], [6.436, 0.203, 22.805], [7.551, 1.954, 22.508], [5.023, 5.452, 22.323], [6.436, 7.2, 22.806], [0.815, 7.244, 20.684], [5.066, 0.2, 24.28], [6.5, 0.399, 16.457], [7.882, 3.703, 24.324], [10.352, 9.019, 20.116], [6.206, 3.585, 20.545], [0.996, 3.666, 20.618], [7.548, 8.952, 22.51], [4.507, 1.264, 14.873], [3.771, 1.945, 23.907], [9.028, 1.951, 23.888], [10.32, 7.201, 24.255], [7.88, 0.204, 24.323], [10.276, 5.45, 22.3], [3.77, 5.446, 23.905], [5.023, 8.951, 22.324], [8.372, 9.029, 19.995], [4.91, 1.782, 16.859], [2.623, 7.195, 24.324], [0.808, 0.232, 20.716], [2.623, 3.696, 24.323], [5.066, 7.197, 24.28], [1.191, 0.196, 22.788], [9.782, 6.496, 16.079], [0.557, 6.982, 17.439], [1.191, 3.696, 22.785], [3.679, 1.912, 18.463], [2.623, 0.195, 24.328], [6.77, 8.973, 15.949], [9.028, 5.45, 23.888], [2.484, 3.616, 18.518], [3.703, -0.038, 20.233], [10.322, 3.698, 24.256], [5.95, 9.162, 18.739], [10.319, 0.2, 24.256], [5.066, 3.699, 24.282], [4.117, 5.085, 17.99], [5.024, 1.953, 22.324], [1.015, 2.148, 18.442], [9.803, 0.258, 18.811], [0.947, 0.323, 17.547], [3.814, 7.466, 19.995], [2.306, 1.944, 22.51], [7.497, 7.513, 18.797], [1.19, 7.197, 22.786], [9.027, 8.95, 23.888], [7.63, 0.153, 18.832], [7.55, 5.451, 22.508], [9.614, 3.636, 15.698], [9.43, 6.806, 18.938], [7.881, 7.2, 24.322], [6.436, 3.702, 22.806], [10.276, 8.95, 22.3], [7.682, 3.647, 13.248], [7.103, 5.325, 15.426], [8.121, 9.011, 17.461], [9.153, 4.036, 19.573], [5.923, 3.469, 16.815], [6.378, 7.285, 20.591], [5.719, 10.157, 12.508], [1.609, 2.654, 14.084], [2.006, 9.01, 11.656], [6.457, 1.647, 12.814], [6.711, 5.018, 10.609], [5.635, 5.472, 16.619], [6.202, 0.186, 20.726], [8.734, 1.799, 15.583], [1.213, 5.33, 18.457], [4.87, 5.467, 20.015], [4.848, 8.998, 20.28], [7.403, 2.049, 11.121], [8.997, 5.26, 14.6], [8.108, 8.671, 14.507], [2.126, 7.405, 16.304], [6.08, 1.647, 18.673], [8.741, 0.444, 13.427], [3.407, 10.127, 14.71], [6.76, 5.369, 18.503], [8.364, 4.006, 11.375], [6.268, 7.259, 17.027], [8.367, 2.006, 17.548]]}, "run_times": ["melt and quench of 2 cells with the learned potential PET-MAD, 64 runs (169 atoms): 2,143 to 4,948 s each on 4 vCPUs (AMD EPYC, Intel Xeon).", "r²SCAN relaxation, 128 runs (169 atoms): 543 to 2,041 s each on 16 vCPUs (AMD EPYC, Intel Xeon).", "HSE06 single point, 4 runs (169 atoms): 779 to 1,603 s each on 16 vCPUs (AMD EPYC)."]}